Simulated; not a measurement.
{"formula": "CrP4", "space_group": "C2/c", "property": "a calculation that gave no result", "of": {"calculation": "a fit to the energies of spin orders", "settings": {"transition": "Néel"}}, "method": {"name": "a fit to the energies of spin orders, for the crystal as relaxed in r²SCAN", "program": "The DFT code for the ground state"}, "notes": ["The remaining notes are on the crystal's structure and ground state.", "r²SCAN can choose the wrong magnetic order, or give one to a crystal that really has none."], "caution": "The crystal's structure or ground state is in some doubt; see the notes after the results.", "structure": {"cell": {"a": 5.188, "b": 10.848, "c": 5.924, "beta": 111.2}, "sites": [["Cr", "4e", 0, 0.0699, 0.25], ["P", "8f", 0.2269, 0.2729, 0.8115], ["P", "8f", 0.2273, 0.4163, 0.319]], "relaxed_in": "r²SCAN", "starting_structure": "a calculated one from the Materials Project"}, "ground_state": {"method": "r²SCAN", "program": "dft", "energy_above_hull_meV_per_atom": 0, "magnetic_order": "antiferromagnetic"}, "notes_on_the_results": {"notes": ["The calculation in r²SCAN gave no ordering temperature. The couplings were to be fitted to the energies of collinear orders. 16 runs were made, in cells of up to 20 atoms, of which 9 are left out, for moments that changed their sizes or directions. The k-meshes have 60 to 108 points. That leaves too few to fix the couplings, so there are no values. Spins that turn over or change size with their order don't follow a Heisenberg model.", "The remaining notes are on the crystal's structure and ground state.", "Calculated moments can open a gap as narrow as this crystal's in one that is really a metal, as r²SCAN's do in TaSe₂, though a real gap may also be wider."]}, "run_times": {"this_calculation": ["r²SCAN single point, 14 runs (20 atoms, spin-polarised): from 6 s (60 k-points) to 48 s (75 k-points) on 16 vCPUs, summing to 5.2 min.", "r²SCAN single point, 2 runs (10 atoms, 108 k-points, spin-polarised): 13 to 44 s each on 4 vCPUs.", "Together these used 86 vCPU-minutes."]}}